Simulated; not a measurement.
{"title": "Mg (adatom) + Ga (top layer) → Mg (top layer) + Ga (adatom), on GaSb(110), with its path", "sort": "an adatom's exchange into the top layer", "process": "epitaxy on GaSb from the vapour, or its doping, pretreatment or contamination", "equation": "Mg (adatom) + Ga (top layer) → Mg (top layer) + Ga (adatom)", "surface": "GaSb(110): unreconstructed, and the face of cleavage rather than the usual one of growth. It is clean. Before the step it holds one adatom, in the lowest place that was found outside the top layer. The displaced atom ends wherever the lowest path that was found leaves it, which needn't be its own lowest place.", "series": [{"series": "an adatom's exchange into the top layer, as the dopant changes (its sublattice: cation sites; crystal: GaSb; face: (110); cover: none)", "what_changes": "the dopant", "here": "Mg"}, {"series": "an adatom's exchange into the top layer, as the crystal changes (dopant: Mg; its sublattice: cation sites; face: (110); cover: none)", "what_changes": "the crystal", "here": "GaSb"}], "method": {"slab": "The slab has 5 atomic layers, and was built at the bulk's r²SCAN+rVV10 lattice constants. Its lowest layer is held, as is the underside's ending of H. The top's reconstruction and cover were chosen, and weren't tested against others. For this record DFT relaxed all but the 24 held atoms of the slab's 73 (Ga₃₀MgSb₃₀H₁₂), in a periodic cell of 12.95 by 12.21 Å at 90° (1.58 nm²) that is 25 Å high.", "dft": "Plane-wave PAW DFT in our DFT code, with a cutoff of 510 eV (around which the plane waves fade out), a 2×2 mesh of k-points shifted from Γ by 0.5 and 0.5 of a step, Gaussian smearing of 0.02 eV and a dipole correction. Structures were converged on r²SCAN+rVV10's own forces, to 0.03 eV/Å unless a doubt says otherwise, by our optimiser, in which a learned potential only chooses the next point. Each energy is then a single point with a search for lower electronic states, magnetic ones included. The values in HSE06-D3(BJ), rev-vdW-DF2 and RPBE are such single points on r²SCAN+rVV10's structures, and not those methods' own minima or saddles. RPBE has no dispersion term, so can put a state that dispersion binds, as it does a large adsorbed molecule, far too high.", "search": "Paths were searched with the potential PET-MAD (PET-MAD-S 1.6, learned from r²SCAN without spin), with D3(BJ) added. It relaxed 32 chains of images to 8 given ends, and found 31 paths, repeats included. 4 of the lowest paths were then tried in DFT. The record gives one that runs downhill from the gas if there is one, and otherwise the lowest, preferring those without side reactions. Each saddle has a negative curvature in DFT, and was followed down on both sides. A lower path, or another reaction altogether, may exist.", "zero_point_terms": "They are harmonic, from the vibrations of 7 atoms at and around the reacting bonds, with all the others held. Each is for r²SCAN+rVV10's own states, and needn't suit a method whose value is between others.", "warnings": "The optimiser's points go through the program's interface for dynamics, which can warn of a trajectory's energy whenever the search jumps to an unrelated structure. A real change of electronic state at a given structure shows against its single point, and is then listed as a doubt."}, "known_errors": ["This sort of step hasn't been checked against measurements. Where 17 of our saddles' energies from the gas were set against experiments, mostly for small molecules on silicon and metals, r²SCAN+rVV10 was off by 0.38 eV on average (70% of their mean size), and too low in 16. On the same structures the error was 0.30 eV (55%) in rev-vdW-DF2, 0.28 eV (51%) in RPBE.", "In 94 random steps of this kind, a second search with two to four times the tries found a path more than 0.1 eV lower, or one with no barrier, in 6, where barriers averaged 1.0 eV. Six slower ones hadn't ended, and neither search can find a mechanism that wasn't among its routes.", "On our structures, mostly of non-metals, VASP's single points repeated 133 of r²SCAN+rVV10's barriers to 0.008 eV on average (1% of their mean size), and 159 reaction energies to 0.012 eV (1%). A finer k-mesh moved such values by under 0.01 eV on average (under 1%), and by 0.17 eV at most.", "Energies are electronic ones, extrapolated to no smearing, with no zero-point, thermal or entropy terms and no spin–orbit coupling. They hold for this slab and coverage, and the slab's size wasn't varied for this case."], "reacting_bonds": {"site_and_mechanism": "the Mg adatom takes a top Ga atom's place, and pushes it out onto the surface"}, "outcome": "5 saddles were found on the path.", "values": [{"quantity": "barrier", "definition": "The energy of saddle 3 less that of the surface before the step. It's the path's largest rise from a minimum to a later saddle. In HSE06-D3(BJ), rev-vdW-DF2 and RPBE, another of the path's saddles or minima gives a larger value, which is the one given.", "eV": {"r²SCAN+rVV10": 0.85, "HSE06-D3(BJ)": 0.78, "rev-vdW-DF2": 0.68, "RPBE": 0.63}, "agreement": "The slab's 3 methods with dispersion span 0.17 eV, or 20% of r²SCAN+rVV10's value.", "zero_point_term_to_add_eV": {"r²SCAN+rVV10": -0.01}}, {"quantity": "reverse barrier", "definition": "The energy of saddle 3 less that of the path's end. It's the largest such rise on the way back from the path's end. In HSE06-D3(BJ), rev-vdW-DF2 and RPBE, another of the path's saddles or minima gives a larger value, which is the one given.", "eV": {"r²SCAN+rVV10": 0.59, "HSE06-D3(BJ)": 0.64, "rev-vdW-DF2": 0.54, "RPBE": 0.45}, "agreement": "The slab's 3 methods with dispersion span 0.10 eV, or 17% of r²SCAN+rVV10's value.", "zero_point_term_to_add_eV": {"r²SCAN+rVV10": 0.0}}, {"quantity": "reaction energy", "definition": "The energy of the path's end less that of the surface before the step. It's negative where the step releases energy. The product is the minimum in which this path ends, and may not be the lowest.", "eV": {"r²SCAN+rVV10": 0.26, "HSE06-D3(BJ)": 0.15, "rev-vdW-DF2": 0.14, "RPBE": 0.18}, "agreement": "The slab's 3 methods with dispersion agree on the sign, and span 0.12 eV, or 46% of r²SCAN+rVV10's value. RPBE, without dispersion, has the same sign as r²SCAN+rVV10.", "zero_point_term_to_add_eV": {"r²SCAN+rVV10": -0.01}}, {"quantity": "reaction energy to the lowest product found", "definition": "The same equation's energy, to the lowest product found, which DFT relaxed from a like state that this or another case had reached on the same face. This case's series take this value. In it Ga8 is bonded to Ga3, Sb5, Sb6 and Sb15; Mg73 is bonded to Sb4, Sb20 and Sb5.", "eV": {"r²SCAN+rVV10": -0.29, "HSE06-D3(BJ)": -0.31, "rev-vdW-DF2": -0.28, "RPBE": -0.26}, "agreement": "The slab's 3 methods with dispersion agree on the sign, and span 0.03 eV, or 10% of r²SCAN+rVV10's value. RPBE, without dispersion, has the same sign as r²SCAN+rVV10."}], "rate_constants": {"about": "log₁₀ of rates in s⁻¹ over one saddle at one site, by harmonic transition-state theory. Each takes its method's energies, and r²SCAN+rVV10's quantum vibrations of the atoms that the zero-point terms cover, with those under 50 cm⁻¹ raised to that. The spread is that of the methods with dispersion. It isn't the whole error, since tunnelling, other paths, anharmonic motion and the other atoms' entropy are left out. None is given where a barrier is too low for the theory, or from a molecule that the method binds by under 3kT. They haven't been checked against measurements, and aren't rates of growth or etching.", "tables": [{"of": "From the surface before the step over saddle 3. In HSE06-D3(BJ) and RPBE another saddle or minimum gives a larger rise, so there the step is probably slower.", "rates": [{"celsius": 400, "log10_per_second": {"r²SCAN+rVV10": 6.5, "HSE06-D3(BJ)": 7.4, "rev-vdW-DF2": 8.0, "RPBE": 8.4}, "spread_in_decades": 1.5}, {"celsius": 550, "log10_per_second": {"r²SCAN+rVV10": 7.7, "HSE06-D3(BJ)": 8.4, "rev-vdW-DF2": 8.9, "RPBE": 9.2}, "spread_in_decades": 1.2}, {"celsius": 700, "log10_per_second": {"r²SCAN+rVV10": 8.5, "HSE06-D3(BJ)": 9.1, "rev-vdW-DF2": 9.5, "RPBE": 9.8}, "spread_in_decades": 1.0}]}, {"of": "Backwards from the path's end over saddle 3. In HSE06-D3(BJ) and RPBE another saddle or minimum gives a larger rise, so there the step is probably slower.", "rates": [{"celsius": 400, "log10_per_second": {"r²SCAN+rVV10": 7.9, "HSE06-D3(BJ)": 8.0, "rev-vdW-DF2": 8.5, "RPBE": 9.2}, "spread_in_decades": 0.6}, {"celsius": 550, "log10_per_second": {"r²SCAN+rVV10": 8.7, "HSE06-D3(BJ)": 8.7, "rev-vdW-DF2": 9.2, "RPBE": 9.8}, "spread_in_decades": 0.5}, {"celsius": 700, "log10_per_second": {"r²SCAN+rVV10": 9.3, "HSE06-D3(BJ)": 9.3, "rev-vdW-DF2": 9.7, "RPBE": 10.2}, "spread_in_decades": 0.4}]}]}, "notes": ["Where two minima follow each other on the path, the saddle between them wasn't located. They can differ in conformation or in bonding.", "HSE06-D3(BJ)'s values are less sure, since the program warned of saddle 3, saddle 4 and saddle 5 (dispersion reference change)."], "states": {"about": "All of these are r²SCAN+rVV10's, unless a key names another method. An atom's number is its place in the cell, and a bonded neighbour is any atom within about 1.3 times the sum of the covalent radii, which at a saddle can be a mere contact. Energies count from the surface before the step, with any arriving gas far away. An imaginary wavenumber is from DFT's curvature along a direction that the optimiser's model gave, so its size is a lower limit. A slab's gap and edges are those of the whole thin slab at its k-points, surface states and underside included, so they aren't the material's own. Those points omit Γ, so they can overstate even the slab's gap, and serve only to compare states. The dipole is the whole cell's, and is positive where its positive end is on top.", "in_order": [{"state": "the surface before the step", "is": "a minimum", "energy_eV": 0.0, "bonded_neighbours_Å": {"Mg73": "Ga8 2.61, Sb11 2.98, Sb10 2.98, Sb20 3.34", "Ga8": "Mg73 2.61, Sb5 2.69, Sb4 2.69, Sb20 2.72"}, "bader_charges_e": {"Mg73": 1.33, "Ga8": -0.27}, "gap_eV": {"r²SCAN+rVV10": 1.2, "HSE06-D3(BJ)": 1.49}, "band_edges_from_the_vacuum_eV": {"r²SCAN+rVV10": {"highest_filled": -4.7, "lowest_empty": -3.5}, "HSE06-D3(BJ)": {"highest_filled": -4.82, "lowest_empty": -3.33}}, "dipole_e_Å": 0.23}, {"state": "the path's start", "is": "a minimum", "energy_eV": 0.0}, {"state": "saddle 1", "is": "a saddle", "energy_eV": 0.39, "imaginary_wavenumber_per_cm": 68, "bonded_neighbours_Å": {"Mg73": "Ga8 2.51, Sb11 2.83, Sb20 3.15, Sb5 3.37", "Ga8": "Mg73 2.51, Sb4 2.65, Sb20 2.81, Sb5 2.83"}, "bader_charges_e": {"Mg73": 1.45, "Ga8": -0.29}, "gap_eV": {"r²SCAN+rVV10": 0.85, "HSE06-D3(BJ)": 1.12}, "dipole_e_Å": 0.12, "other_bonds_since_the_reactants": "Sb5–Mg73 formed, and Sb10–Mg73 parted"}, {"state": "intermediate 1", "is": "a minimum", "energy_eV": 0.32, "other_bonds_since_the_reactants": "Sb5–Mg73, Sb21–Mg73 and Ga23–Mg73 formed, and Sb10–Mg73 parted"}, {"state": "saddle 2", "is": "a saddle", "energy_eV": 0.85, "imaginary_wavenumber_per_cm": 80, "bonded_neighbours_Å": {"Mg73": "Sb20 2.68, Sb5 2.69, Sb21 2.86, Ga8 2.84, Ga9 2.86", "Ga8": "Sb4 2.80, Sb20 3.10, Mg73 2.84"}, "bader_charges_e": {"Mg73": 1.56, "Ga8": 0.1}, "gap_eV": {"r²SCAN+rVV10": 1.0, "HSE06-D3(BJ)": 1.31}, "dipole_e_Å": -0.05, "other_bonds_since_the_reactants": "Sb5–Mg73, Ga9–Mg73 and Sb21–Mg73 formed, and Sb5–Ga8, Sb10–Mg73 and Sb11–Mg73 parted"}, {"state": "intermediate 2", "is": "a minimum", "energy_eV": 0.75, "other_bonds_since_the_reactants": "Sb5–Mg73, Sb21–Mg73 and Sb29–Mg73 formed, and Ga8–Mg73, Sb10–Mg73 and Sb11–Mg73 parted"}, {"state": "saddle 3", "is": "a saddle", "energy_eV": 0.85, "imaginary_wavenumber_per_cm": 96, "bonded_neighbours_Å": {"Mg73": "Sb20 2.67, Sb5 2.68, Sb29 2.90, Ga17 2.85", "Ga8": "Sb4 2.86, Sb20 3.08, Sb5 3.25"}, "bader_charges_e": {"Mg73": 1.55, "Ga8": 0.17}, "gap_eV": {"r²SCAN+rVV10": 1.04, "HSE06-D3(BJ)": 1.35}, "dipole_e_Å": -0.11, "other_bonds_since_the_reactants": "Sb5–Mg73, Ga17–Mg73 and Sb29–Mg73 formed, and Sb5–Ga8, Sb10–Mg73 and Sb11–Mg73 parted"}, {"state": "intermediate 3", "is": "a minimum", "energy_eV": 0.22, "other_bonds_since_the_reactants": "Sb4–Mg73, Sb5–Mg73, Sb14–Mg73, Ga16–Mg73, Ga17–Mg73, Sb28–Mg73 and Sb29–Mg73 formed, and Sb10–Mg73 and Sb11–Mg73 parted"}, {"state": "saddle 4", "is": "a saddle", "energy_eV": 0.4, "imaginary_wavenumber_per_cm": 30, "bonded_neighbours_Å": {"Mg73": "Sb4 2.74, Sb20 2.80, Sb5 2.82, Ga8 2.93", "Ga8": "Mg73 2.93, Sb20 3.03, Sb5 3.16"}, "bader_charges_e": {"Mg73": 1.52, "Ga8": 0.28}, "gap_eV": {"r²SCAN+rVV10": 1.2, "HSE06-D3(BJ)": 1.52}, "dipole_e_Å": 0.02, "other_bonds_since_the_reactants": "Sb4–Mg73 and Sb5–Mg73 formed, and Sb4–Ga8, Sb10–Mg73 and Sb11–Mg73 parted"}, {"state": "intermediate 4", "is": "a minimum", "energy_eV": 0.31, "other_bonds_since_the_reactants": "Sb4–Mg73, Sb5–Mg73, Ga8–Sb10 and Ga8–Sb11 formed, and Sb4–Ga8, Sb5–Ga8, Sb10–Mg73 and Sb11–Mg73 parted"}, {"state": "intermediate 5", "is": "a minimum", "energy_eV": 0.34, "other_bonds_since_the_reactants": "Sb4–Mg73, Sb5–Mg73 and Ga8–Sb11 formed, and Sb4–Ga8, Sb5–Ga8, Sb10–Mg73 and Sb11–Mg73 parted"}, {"state": "saddle 5", "is": "a saddle", "energy_eV": 0.36, "imaginary_wavenumber_per_cm": 34, "bonded_neighbours_Å": {"Mg73": "Sb4 2.73, Sb5 2.78, Sb20 2.82", "Ga8": "Sb11 2.99, Sb20 3.12"}, "bader_charges_e": {"Mg73": 1.49, "Ga8": 0.26}, "gap_eV": {"r²SCAN+rVV10": 1.11, "HSE06-D3(BJ)": 1.44}, "dipole_e_Å": 0.08, "other_bonds_since_the_reactants": "Sb4–Mg73, Sb5–Mg73 and Ga8–Sb11 formed, and Sb4–Ga8, Sb5–Ga8, Sb10–Mg73 and Sb11–Mg73 parted"}, {"state": "the path's end", "is": "a minimum", "energy_eV": 0.26, "bonded_neighbours_Å": {"Mg73": "Sb4 2.73, Sb5 2.79, Sb20 2.81", "Ga8": "Sb11 3.12, Sb21 3.14, Sb20 3.17, Sb5 3.29"}, "bader_charges_e": {"Mg73": 1.49, "Ga8": 0.23}, "gap_eV": {"r²SCAN+rVV10": 1.11, "HSE06-D3(BJ)": 1.44}, "dipole_e_Å": 0.04, "other_bonds_since_the_reactants": "Sb4–Mg73, Sb5–Mg73, Ga8–Sb11 and Ga8–Sb21 formed, and Sb4–Ga8, Sb5–Ga8, Sb10–Mg73 and Sb11–Mg73 parted"}]}, "structures": {"about": "Positions in Å of the reacting groups and the atoms that hold them, with the vacuum along +z. The slab is periodic in its plane, so two bonded atoms may be printed a cell apart. The minima and saddles are r²SCAN+rVV10's.", "the path's start": "Sb4 2.22 4.34 16.35; Sb5 6.42 4.34 16.35; Ga8 4.32 6.02 16.21; Ga9 8.60 5.54 15.59; Sb10 2.23 10.44 16.17; Sb11 6.41 10.45 16.16; Ga17 6.48 3.11 14.01; Sb20 4.32 7.39 13.85; Sb21 8.61 7.55 13.89; Sb29 6.49 4.47 11.71; Mg73 4.34 8.49 17.03", "saddle 1": "Sb4 2.11 4.28 16.37; Sb5 6.35 4.39 16.33; Ga8 4.07 6.06 16.35; Ga9 8.56 5.55 15.57; Sb10 2.16 10.31 16.28; Sb11 6.49 10.47 16.10; Ga17 6.49 3.10 14.01; Sb20 4.27 7.40 13.90; Sb21 8.61 7.57 13.87; Sb29 6.48 4.46 11.71; Mg73 5.94 7.72 16.55", "saddle 2": "Sb4 2.30 4.29 16.35; Sb5 6.56 4.14 16.41; Ga8 4.13 6.39 16.71; Ga9 8.82 5.36 15.66; Sb10 2.14 10.39 16.32; Sb11 6.46 10.32 16.23; Ga17 6.51 2.99 14.00; Sb20 4.11 7.57 13.84; Sb21 8.66 7.50 13.90; Sb29 6.45 4.49 11.74; Mg73 6.25 6.29 14.82", "saddle 3": "Sb4 2.38 4.36 16.29; Sb5 6.56 4.16 16.44; Ga8 4.28 6.46 16.71; Ga9 8.72 5.44 15.63; Sb10 2.13 10.37 16.31; Sb11 6.46 10.34 16.29; Ga17 6.58 2.82 14.05; Sb20 4.17 7.68 13.89; Sb21 8.57 7.49 13.92; Sb29 6.47 4.43 11.72; Mg73 5.69 5.52 14.29", "saddle 4": "Sb4 2.04 4.15 16.39; Sb5 6.52 4.35 16.35; Ga8 5.11 7.14 16.75; Ga9 8.67 5.57 15.53; Sb10 2.15 10.36 16.29; Sb11 6.46 10.34 16.24; Ga17 6.51 3.02 14.01; Sb20 4.33 7.61 13.86; Sb21 8.65 7.57 13.84; Sb29 6.48 4.47 11.73; Mg73 4.18 5.03 14.93", "saddle 5": "Sb4 1.93 4.05 16.43; Sb5 6.56 4.17 16.37; Ga8 5.79 7.63 16.63; Ga9 8.61 5.52 15.55; Sb10 2.16 10.38 16.29; Sb11 6.49 10.50 16.15; Ga17 6.50 3.02 14.00; Sb20 4.31 7.58 13.88; Sb21 8.61 7.56 13.88; Sb29 6.48 4.47 11.74; Mg73 4.17 5.38 15.64", "the path's end": "Sb4 1.96 4.04 16.42; Sb5 6.59 4.10 16.34; Ga8 6.51 7.39 16.23; Ga9 8.67 5.42 15.51; Sb10 2.16 10.40 16.30; Sb11 6.47 10.51 16.21; Ga17 6.49 2.98 13.96; Sb20 4.35 7.58 13.92; Sb21 8.60 7.55 13.89; Sb29 6.46 4.46 11.73; Mg73 4.21 5.42 15.71"}, "run_times": ["relaxations with the learned potential PET-MAD and D3(BJ), 6 runs (73 atoms): 17 to 97 s each on 8 vCPUs (AMD EPYC).", "r²SCAN+rVV10 relaxation in our DFT code, with the learned potential PET-MAD choosing the steps, 5 runs (73 atoms): 51 to 410 s each on 16 vCPUs (AMD EPYC, Intel Xeon).", "r²SCAN+rVV10 single point in our DFT code, with a search for lower electronic states, 23 runs (73 atoms): 112 to 282 s each on 16 vCPUs (AMD EPYC).", "search for the step's paths with the learned potential PET-MAD and D3(BJ), 2 runs (73 atoms): 2,278 to 3,269 s each on 16 vCPUs (AMD EPYC).", "r²SCAN+rVV10 search for saddles and their ends in our DFT code, with the learned potential PET-MAD choosing the steps, 2 runs (73 atoms): 3,542 to 6,172 s each on 16 vCPUs (AMD EPYC).", "rev-vdW-DF2 single point in our DFT code, with a search for lower electronic states, 2 runs (73 atoms): 78 to 230 s each on 16 vCPUs (AMD EPYC).", "RPBE single point in our DFT code, with a search for lower electronic states, 2 runs (73 atoms): 77 to 78 s each on 16 vCPUs (AMD EPYC).", "HSE06-D3(BJ) single point in our DFT code, with a search for lower electronic states (73 atoms): 797 s on 16 vCPUs (AMD EPYC).", "HSE06-D3(BJ) single point in our DFT code, with a search for lower electronic states (73 atoms): 21 s on one H200.", "rev-vdW-DF2 single points on 6 structures in our DFT code, with a search for lower electronic states (73 atoms): 805 s on 16 vCPUs (AMD EPYC).", "RPBE single points on 6 structures in our DFT code, with a search for lower electronic states (73 atoms): 445 s on 16 vCPUs (AMD EPYC).", "HSE06-D3(BJ) single points on 6 structures in our DFT code, with a search for lower electronic states (73 atoms): 120 s on one H200.", "r²SCAN+rVV10 force constants by finite differences in our DFT code, 10 runs (73 atoms): 456 to 2,034 s each on 16 vCPUs (AMD EPYC, Intel Xeon).", "rev-vdW-DF2 single points on 3 structures in our DFT code, with a search for lower electronic states (73 atoms): 363 s on 16 vCPUs (AMD EPYC).", "RPBE single points on 3 structures in our DFT code, with a search for lower electronic states (73 atoms): 357 s on 16 vCPUs (AMD EPYC).", "HSE06-D3(BJ) single points on 3 structures in our DFT code, with a search for lower electronic states (73 atoms): 69 s on one H100."]}